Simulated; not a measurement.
{"material": "amorphous W₃₅Ni₂₅P₂₅B₁₅", "nominal_atomic_percent": {"B": 15.0, "Ni": 25.0, "P": 25.0, "W": 35.0}, "how_its_cells_were_made": "The learned potential PET-MAD-S 1.6 cooled 6 melts of about 100 atoms (starting temperature 4100 to 4400 K) at 110 to 120 K/ps, with its pressure corrected to DFT's, to 45% of their starting temperature, and then to 300 K in a few ps. VASP, in r²SCAN at one k-point, without spin, then relaxed each glass's atoms and volume at 0 K. So fast a quench leaves more disorder than a real glass has, and the composition may really crystallise or unmix.", "cell": "Number 4 of 6. One cell's values scatter about the glass's.", "atoms_in_the_cell": {"B": 15, "Ni": 25, "P": 25, "W": 35}, "structure": {"method": "A learned potential's quench, relaxed in r²SCAN by VASP.", "cubic_cell_side_angstrom": 10.919, "positions_angstrom": {"B": [[9.97, 0.83, 1.55], [6.08, 6.89, 10.48], [10.17, 7.37, 1.64], [1.47, 2.3, 3.15], [3.97, 4.91, 7.55], [5.4, 5.06, 8.52], [6.35, 3.4, 5.92], [1.96, 5.9, 10.8], [0.92, 6.85, 4.21], [4.18, 3.51, 0.8], [1.92, 3.32, 4.67], [6.99, 7.45, 7.06], [10.86, 5.89, 5.28], [1.97, 2.83, 6.31], [7.49, 4.5, 5.21]], "Ni": [[8.55, 8.44, 2.69], [3.75, 10.46, 3.56], [9.14, 2.07, 7.98], [8.33, 0.06, 2.49], [0.8, 1.89, 7.62], [2.12, 4.14, 0.87], [6.09, 1.54, 5.04], [1.91, 4.46, 7.48], [8.31, 2.69, 5.69], [2.09, 5.37, 5.04], [9.96, 6.56, 3.55], [6.73, 0.22, 0.48], [4.58, 8.4, 10.6], [1.18, 1.4, 5.09], [8.58, 2.42, 1.39], [6.02, 2.66, 1.58], [3.18, 9.82, 1.35], [0.67, 4.56, 9.82], [0.27, 8.53, 3.18], [6.08, 3.7, 3.9], [3.51, 6.65, 6.49], [6.48, 8.34, 9.14], [4.0, 0.44, 5.83], [5.87, 0.51, 2.79], [10.09, 5.31, 1.18]], "P": [[5.55, 1.37, 7.15], [0.58, 0.44, 0.34], [4.55, 10.67, 10.9], [10.13, 1.25, 6.11], [10.53, 2.64, 9.55], [7.55, 2.01, 3.35], [8.83, 10.66, 7.17], [9.74, 9.96, 3.93], [1.33, 8.79, 1.21], [8.29, 6.09, 2.23], [8.34, 9.65, 10.27], [7.34, 2.36, 10.52], [4.26, 1.7, 3.77], [2.11, 10.39, 5.03], [4.21, 8.04, 8.38], [6.66, 7.22, 4.49], [6.08, 10.26, 4.64], [8.8, 4.18, 7.34], [3.89, 7.99, 2.27], [5.62, 4.79, 2.14], [0.55, 8.32, 8.26], [2.19, 0.22, 8.43], [9.62, 5.54, 9.91], [6.73, 9.53, 2.01], [6.77, 9.54, 7.38]], "W": [[1.72, 6.53, 2.07], [4.01, 6.02, 0.74], [7.55, 5.92, 8.63], [0.02, 8.03, 5.86], [0.57, 4.44, 3.27], [8.12, 8.98, 5.51], [4.92, 1.96, 10.18], [8.89, 4.19, 3.53], [4.02, 3.49, 5.59], [10.03, 9.61, 0.99], [10.81, 3.72, 5.88], [6.21, 7.19, 1.86], [0.28, 7.26, 10.48], [3.34, 3.92, 3.0], [6.69, 3.15, 8.18], [9.01, 8.3, 8.14], [0.2, 2.67, 1.28], [8.3, 7.28, 0.03], [2.67, 8.11, 4.39], [3.06, 1.55, 1.52], [5.87, 5.53, 6.34], [1.82, 2.09, 10.05], [7.13, 0.41, 8.9], [10.63, 5.94, 7.63], [1.07, 0.04, 2.77], [6.1, 4.61, 10.59], [4.55, 10.46, 8.4], [3.51, 4.32, 9.63], [5.12, 8.48, 6.04], [2.3, 6.6, 8.69], [4.49, 6.23, 3.99], [10.0, 1.76, 3.68], [2.44, 9.13, 7.0], [3.47, 2.26, 7.89], [8.59, 6.27, 5.8]]}}, "density": {"method": "The volume that VASP's r²SCAN gave after the learned potential's quench.", "known_error": "Against 31 measured amorphous metals it was 3% high on average, and its root-mean-square error in a change was 9%.", "g_per_cm3": 11.3}, "resistivity": {"method": "Calculated by the Kubo–Greenwood formula, in r²SCAN without spin, by our plane-wave PAW DFT code, at 500 eV on a shifted 3×3×3 mesh. The formula's delta function is broadened to a half-width of 0.1 eV at 1/e of its height. The conductivity is averaged over the axes. The structure is VASP's relaxed one, with no thermal motion, so the temperature enters only by the Fermi function. Spin–orbit coupling, localisation beyond the cell, and a real sample's impurities, voids and surfaces are left out.", "known_error": "It narrowly missed our bar on 93 measured amorphous metals with under 40% of Mn, Fe and Co. It was about 10% low on average, and the root-mean-square error of the logarithm was 26% (32% among films), against 53% for one constant. By a split made afterwards, the 71 that are based on transition metals give 21% against 28%, with 83% of clearly different pairs in the right order, where our bar is 85%. All ten that measure over 300 µΩ cm came out at 0.4 to 0.7 of that. Only one of the 93 held nitrogen, and none was a boride or phosphide of an early transition metal.", "cautions": ["Some of these results are doubtful; see the notes after them."], "at_300_k_microohm_cm": 224.0, "at_other_broadenings_microohm_cm": {"0.05 eV": 252.0, "0.2 eV": 210.0, "0.4 eV": 198.0}, "notes_on_the_results": {"cautions": ["In this cell, the program found no broadening at which the conductivity is level at 300 K.", "The ten checked alloys that were calculated at over 200 µΩ cm came out at 0.5 to 1.4 of their measured values, and mostly too low."]}}, "density_of_states": {"method": "Our sums over the same levels, in r²SCAN without spin, by our plane-wave PAW DFT code, each broadened by exp(−x²/s²) with s = 0.15 eV, and counting both spins.", "known_error": "It wasn't checked against measurements. A measured Sommerfeld coefficient is larger than the bare one, by the electrons' coupling to vibrations and spins.", "at_the_fermi_level_per_ev_and_atom": 0.45}, "run_times": ["r²SCAN ground state and Kubo–Greenwood sums in our DFT code (100 atoms): 174 s on 16 vCPUs (AMD EPYC)."]}